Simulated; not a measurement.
{"subject": "Segregation of B as an interstitial to the coincidence interface of Si-terminated CoSi2(111) with N-terminated wurtzite AlN(000-1)", "series": ["Guests as interstitials at the coincidence interface of Si-terminated CoSi2(111) with N-terminated wurtzite AlN(000-1), in which the guest changes", "B as an interstitial at the interfaces of CoSi2 (fluorite), in which the other material or the faces that meet changes"], "method": "Plane-wave PAW r²SCAN in our DFT code, at a cutoff of 510 eV, with no spin–orbit coupling, zero-point energy or entropy. The periodic cell has 212 sites and one guest for every 1.10 nm² of the interface, 11.3 Å from its images. Its size is fixed, and its second interface, whose atoms are held, is 12.4 Å away across the CoSi2. The learned potential PET-MAD proposed forms at the interface from 66 starts. r²SCAN relaxed 9 of those forms, mostly the likeliest to be lowest. The perfect crystal, in a cell of 96 sites, was searched likewise. The potential also started the guest on the host's sites, with that atom pushed into a hole or onto the face, and in further holes. Forms that DFT found lower from those are included. Throughout, the perfect crystal included, the guest is an added atom. It may prefer another sort of site, which isn't compared here. A guest beside a vacancy wasn't tried, and a large one may lie lower there. Nor was it tried on the sites of the AlN or inside that, where it may lie lower. Relaxations ran to 0.015 eV/Å, looser than the program's default, on 4 k-points with a Gaussian smearing of 0.25 eV. Each energy is a single point on 25 k-points, at a smearing of 0.15 eV, with a search for lower electronic states, extrapolated to no smearing. In those the program solves a few k-points and interpolates to the rest, which isn't its default, and the search's trials take a coarser mesh. The other cells' meshes are about as dense. The other methods are such single points on r²SCAN's lowest structures, scaled to their own volume of CoSi2: PBEsol (480 eV, lengths × 0.9993) and RPBE (480 eV, lengths × 1.0144). Neighbours are an element's atoms up to 1.25 times as far as its nearest. A segregation energy is a form's energy less that of the guest's lowest form in the perfect crystal, so a negative one means that the interface binds it. Whether the guest would dissolve or precipitate isn't tested.", "known_errors": "In our tests on 6 cases at interfaces, twice the area moved the lowest segregation energy by 0.04 eV on average (8% of the mean size, and at most 0.11 eV), and the change in the work of separation by 0.07 eV on average (8% of the mean size, and at most 0.18 eV). Harder searches on other potentials found a form over 0.05 eV lower, in the bulk or at the interface, in none of 20 random cases, and on the faces in 4 of 20. None of those tests had a compound wire or SiO2. An added guest in a conducting compound has many forms. ", "lab_check": "Too few measurements could be compared to pass or fail our segregation energies at interfaces. Against the only one, a loosely measured enthalpy at Al's interface with Al₂O₃, r²SCAN bound the guest too weakly, by 57% of the measured size.", "clean_interface": {"method": "r²SCAN", "surface_cells_of_wire_and_partner": [9, 13], "angle_between_their_shortest_lattice_vectors_deg": 13.9, "wire_strain_percent": 0, "partner_principal_strains_percent": [0.7, 0.7], "wire_thickness_A": 12.4, "partner_thickness_A": 10.2, "wire_atoms_in_a_full_layer": 27, "wire_atoms_added_at_the_interface": 0, "wires_outer_layers": [{"atoms": 27, "spacing_from_the_partners_first_layer_A": 2.49}], "pairs_across_the_interface": {"Co-Al": {"shortest_A": 2.85, "within_2.96_A": {"pairs_per_nm2": 0.9, "mean_A": 2.85}}, "Co-N": {"shortest_A": 2.1, "within_2.36_A": {"pairs_per_nm2": 2.7, "mean_A": 2.16}}, "Si-Al": {"shortest_A": 2.71, "within_2.78_A": {"pairs_per_nm2": 5.4, "mean_A": 2.74}}, "Si-N": {"shortest_A": 1.81, "within_2.18_A": {"pairs_per_nm2": 9.1, "mean_A": 1.85}}}, "a_layer_of_the_wire": "It has 3 planes, over which its values are means. The outermost plane is 1.77 Å from the partner's first layer.", "work_of_separation_J_m2": 3.28, "work_of_adhesion_against_a_perfect_face_J_m2": 3.28, "work_of_parting_one_layer_within_the_wire_J_m2": 2.78, "found_by": "learned potentials' searches over translations and the number of the wire's formula units, with the lowest forms relaxed in r²SCAN. The orientation and termination were chosen, and the interface was kept sharp."}, "doubts": ["Some of these results are doubtful; see the notes after them."], "in_the_perfect_crystal": [{"form": "on a site of Co, whose atom it has pushed into a hole", "r²SCAN": {"site_without_the_guest": {"neighbours": "8 Si at a mean 2.30 Å", "Voronoi_volume_A3": 10.6}, "guest_to_the_pushed_atom_A": 4.66, "guest_to_neighbours_A": {"Si": [2.19, 2.24, 2.27, 2.28, 2.28, 2.32, 2.32, 2.32]}, "guest_Voronoi_volume_A3": 10.2, "largest_move_of_the_host_but_for_the_pushed_atom_A": 0.17, "guest_Bader_charge_e": -1.62}}, {"form": "interstitial", "r²SCAN": {"nearest_site_of_the_clean_cell_A": 1.35, "guest_to_neighbours_A": {"Si": [1.87, 2.27, 2.27, 2.27], "Co": [2.05, 2.05, 2.05]}, "guest_Voronoi_volume_A3": 9.2, "largest_move_of_the_host_A": 0.52, "guest_Bader_charge_e": -0.97, "above_the_lowest_eV": 1.61}}], "at_the_interface": [{"form": "interstitial, 0.7 Å from the plane", "such_places_per_nm2": 0.91, "r²SCAN": {"nearest_site_of_the_clean_cell_A": 0.94, "guest_to_neighbours_A": {"N": [1.6], "Co": [2.03, 2.3], "Si": [2.05, 2.15, 2.43]}, "guest_Voronoi_volume_A3": 9.6, "largest_move_of_the_host_A": 1.09, "guest_Bader_charge_e": -0.21, "segregation_energy_eV": -1.03}}, {"form": "interstitial, 0.5 Å from the plane", "such_places_per_nm2": 0.91, "r²SCAN": {"nearest_site_of_the_clean_cell_A": 1.16, "guest_to_neighbours_A": {"N": [1.5], "Co": [1.91], "Si": [2.04]}, "guest_Voronoi_volume_A3": 11.1, "largest_move_of_the_host_A": 0.76, "guest_Bader_charge_e": 0.14, "segregation_energy_eV": -0.94}}, {"form": "interstitial, 0.3 Å from the plane", "such_places_per_nm2": 0.91, "r²SCAN": {"nearest_site_of_the_clean_cell_A": 1.08, "guest_to_neighbours_A": {"N": [1.45], "Co": [1.89, 1.93]}, "guest_Voronoi_volume_A3": 10.1, "largest_move_of_the_host_A": 0.99, "guest_Bader_charge_e": 0.82, "segregation_energy_eV": -0.8}}, {"form": "interstitial, 0.5 Å from the plane", "such_places_per_nm2": 0.91, "r²SCAN": {"nearest_site_of_the_clean_cell_A": 1.09, "guest_to_neighbours_A": {"N": [1.52], "Co": [1.97], "Si": [2.07, 2.16, 2.2]}, "guest_Voronoi_volume_A3": 9.5, "largest_move_of_the_host_A": 0.93, "guest_Bader_charge_e": -0.22, "segregation_energy_eV": -0.77}}, {"form": "interstitial, 0.5 Å from the plane", "such_places_per_nm2": 0.91, "r²SCAN": {"nearest_site_of_the_clean_cell_A": 1.23, "guest_to_neighbours_A": {"N": [1.51], "Co": [1.92, 2.29], "Si": [2.06, 2.07]}, "guest_Voronoi_volume_A3": 9.3, "largest_move_of_the_host_A": 0.88, "guest_Bader_charge_e": -0.15, "segregation_energy_eV": -0.39}}, {"form": "interstitial, 1.8 Å from the plane", "such_places_per_nm2": 0.91, "r²SCAN": {"nearest_site_of_the_clean_cell_A": 1.51, "guest_to_neighbours_A": {"Co": [1.98, 2.22], "Si": [2.01, 2.07, 2.12, 2.24]}, "guest_Voronoi_volume_A3": 11.1, "largest_move_of_the_host_A": 0.69, "guest_Bader_charge_e": -1.45, "segregation_energy_eV": -0.36}}], "lowest_form": {"segregation_energy_eV": {"r²SCAN": -1.03, "PBEsol": -0.94, "RPBE": -1.21}, "agreement": "The methods agree on the sign. In r²SCAN, PBEsol and RPBE the interface binds the guest. They span 0.27 eV, or 22% of the largest.", "second_code": "On the same structures and the relaxations' k-points, VASP's r²SCAN differs from our DFT code's by -0.024 eV, or 2.3% of the value."}, "cohesion": {"method": "The cell is parted between its two materials by 13 Å of vacuum, with a dipole correction, and relaxed. The change in the work of separation is the guest's energy on the faces less that in its lowest form at the interface (Rice and Wang's measure), so a positive one strengthens it and a negative one embrittles it. This is ideal brittle parting, with no plasticity, and it matters only as far as the guest gathers there. r²SCAN relaxed 8 of the potential's forms on the faces. The two materials stay joined at the cell's second interface.", "lab_check": "This sort missed its lab check, of the sign of a guest's effect on adhesion. With the guest in the lowest form that counted on either face, r²SCAN (in some cases r²SCAN+rVV10) had the right sign in 12 of 13 cases where it lowers a measured adhesion, and in 6 of 11 where it raises one (3 of 11 before we found values on oxides' faces unsound, and stopped counting them). With the guest kept on the wire's face those were 9 of 13 and 9 of 11. Most of the measurements are loose, and a bare face can be far more reactive than a real one.", "doubts": ["Some of these results are doubtful; see the notes after them."], "with_the_guest_on_the_face_of_the_wire": {"form": "added, 0.6 Å beneath the outermost plane of the face of CoSi2, though open to the vacuum, on a site of Co, whose atom it has pushed out", "r²SCAN": {"site_without_the_guest": {"neighbours": "7 Si at a mean 2.29 Å"}, "guest_to_the_pushed_atom_A": 4.67, "guest_to_neighbours_A": {"Si": [2.15, 2.18, 2.26, 2.26, 2.27, 2.27, 2.39]}, "largest_move_of_the_host_but_for_the_pushed_atom_A": 0.18, "guest_Bader_charge_e": -1.52, "change_in_work_function_eV": -0.17, "segregation_energy_eV": -1.02}, "change_in_work_of_separation_eV_per_guest": {"r²SCAN": 0.01, "PBEsol": -0.01, "RPBE": 0.3}, "at_this_coverage": {"r²SCAN": {"J_m2": 0.0, "percent_of_the_clean_work": 0.0}}, "agreement": "In RPBE it raises the work of this parting, which isn't the easiest. In r²SCAN and PBEsol the value is within 0.05 eV of zero. They span 0.31 eV, or 103% of the largest."}, "with_the_guest_on_the_face_of_the_other_material": {"form": "added, 0.3 Å beyond the outermost plane of the face of AlN", "r²SCAN": {"guest_to_neighbours_A": {"N": [1.51, 1.51, 1.52]}, "largest_move_of_the_host_A": 0.37, "guest_Bader_charge_e": 2.17, "change_in_work_function_eV": -0.08, "segregation_energy_eV": -4.75}, "change_in_work_of_separation_eV_per_guest": {"r²SCAN": -3.72, "PBEsol": -4.24, "RPBE": -3.38}, "at_this_coverage": {"r²SCAN": {"J_m2": -0.54, "percent_of_the_clean_work": -16.5}}, "agreement": "The methods agree on the sign. In r²SCAN, PBEsol and RPBE it lowers the work of separation of the interface. They span 0.86 eV, or 20% of the largest."}, "notes_on_the_results": {"doubts": ["In a form that counts on the faces, the pushed Co atom lies 4.7 Å from the guest. So they're nearly two separate defects, which may gain more by parting further than was allowed.", "In r²SCAN, PBEsol and RPBE, on the faces, the cell without the guest is magnetic, and the guest can change its moments.", "The clean CoSi2 parts more easily within itself, so this isn't where the joint would break, and its own atoms may also gain by staying on the other face."]}}, "structure": {"about": "The lowest form at the interface, relaxed in r²SCAN, in Å, from the guest outwards. The interface is normal to z.", "cell": [[11.276, 0.0, 0.0], [-5.638, 9.765, 0.0], [-1.147, 0.171, 22.609]], "atoms": "B 0.00 0.00 0.00; N 0.48 0.33 1.49; Co 1.68 0.65 -0.93; Si -2.04 -0.17 -0.01; Si -0.25 1.56 -1.46; Co -0.97 -1.99 -0.62; Si 1.03 -1.46 -1.65; Al -1.16 0.96 2.22; Al 0.94 -1.39 2.15; N -2.43 -0.32 1.73; N -0.31 -2.61 1.58; Si 2.81 -1.28 -0.11; Al 1.89 1.54 2.03; Si -2.20 2.48 -0.35; N -1.75 2.63 1.48; Si 1.42 3.17 -0.39; Si 1.29 0.85 -3.21; Al -1.98 -2.13 2.13; N 2.73 -1.75 1.61; Si -2.89 -1.36 -1.85; Co -3.55 0.73 -1.21; N 1.42 3.32 1.43; Si -0.83 -2.19 -3.14; Co -0.54 3.69 -1.38; N 3.64 1.10 1.64; Si 3.21 2.13 -1.66; Co 4.15 0.50 -0.43; Si -2.60 0.89 -3.24; Co -0.67 1.97 -3.74; Co 1.07 -1.23 -3.98; N -1.14 0.91 4.08; Si -0.69 -4.02 -1.48; Al -0.36 3.89 1.94; N 1.02 -1.36 4.04; Co 2.83 -3.06 -1.38; Si -2.95 -3.36 -0.34; N 1.87 1.61 3.97; Al 0.60 0.39 4.64; Al 4.12 -0.57 2.19; Al -4.14 0.15 2.30; Si 1.47 -4.59 -0.30; Al 0.08 -4.32 2.14; Si -0.76 -0.12 -4.81; N -3.26 -3.42 1.48; N -2.03 -2.13 4.04; Co -2.62 -1.23 -4.10; Si 4.52 -1.47 -1.74; Si 2.94 -2.30 -3.47; Al -3.44 3.19 2.13; Al 3.15 -3.56 2.04; Al -2.44 -0.38 4.64; Si -5.20 -0.73 -0.12; Al -0.28 -2.62 4.60; N 1.80 -4.79 1.51; N -4.71 1.84 1.74; Co -4.15 3.15 -1.26; Si -5.12 1.64 -0.02; Co 3.08 2.00 -3.96; N -0.30 3.88 3.90; Si -2.50 4.56 -1.84; Co 3.17 4.35 -1.33; Si -0.72 4.22 -3.54; Al -1.59 2.67 4.61; Si 3.00 -0.14 -4.79; Al 2.76 -1.87 4.62; Al 2.78 4.56 2.00; Si 1.14 3.01 -4.80; Si 4.89 0.85 -2.98; N 4.08 -0.64 4.08; Al 1.44 3.36 4.54; Co -0.78 -4.42 -3.76; N -4.18 0.13 4.14; N 0.14 -4.39 4.04; Al 3.60 1.11 4.65; Si 1.04 -3.40 -4.82; N -3.34 3.16 4.03; Co -4.54 1.96 -3.71; Si 2.93 4.19 -3.52; Si -2.67 3.05 -4.70; N 5.90 -1.10 1.66; N 3.18 -3.62 3.96; Si 4.83 -3.94 -0.47; Co 4.87 -1.22 -3.95; Si -2.61 -3.39 -4.88; Si 1.08 -1.24 -6.29; N 4.89 -4.07 1.40; N 0.60 0.39 6.52; Si -4.53 -0.12 -4.77; Si -0.78 2.00 -6.23; Al -3.32 -3.42 4.56; N 2.76 4.60 3.93; Co 2.94 -4.46 -3.99; Al -4.63 1.89 4.68; N -2.44 -0.38 6.51; Si -4.56 4.18 -3.23; N -0.25 -2.62 6.48; Si -2.67 -1.22 -6.37; Co 6.47 -2.51 -1.35; Co -0.79 -0.14 -7.14; N -1.58 2.64 6.51; Al 6.27 -2.90 2.04; Al -6.42 2.33 2.28; Si 2.99 2.00 -6.28; Al -1.14 0.87 7.09; Al 1.03 -1.37 7.10; Si -6.33 3.68 -0.24; N 2.77 -1.88 6.52; N 1.47 3.37 6.47; Al 5.80 -1.16 4.64; Al 1.91 1.62 7.14; N 3.63 1.11 6.55; Al -2.00 -2.15 7.00; Si 4.82 -3.39 -4.86; Co 2.96 -0.16 -7.06; Al -3.76 4.91 4.61; Si -0.79 -4.49 -6.25; Co 1.09 3.06 -7.06; Al 4.93 -4.14 4.55; Si -4.56 2.01 -6.16; N 6.23 -2.91 3.96; N -6.37 2.38 4.14; Co 1.05 -3.40 -7.14; N -6.70 4.04 1.53; Si 1.10 0.92 -7.88; Si 6.78 -2.36 -3.56; N -3.30 -3.42 6.45; Si 4.85 -1.23 -6.30; Al -0.25 3.87 7.08; Co -2.68 3.07 -6.98; N -4.61 1.87 6.56; Al -4.17 0.10 7.11; Al 4.08 -0.64 7.15; Si -0.79 -2.30 -7.90; Si 2.94 -4.48 -6.31; Al 0.17 -4.36 7.10; Si -2.69 0.95 -7.85; Co -2.63 -3.39 -7.19; Co -4.57 -0.13 -7.06; Si 6.78 -4.63 -1.92; Al -3.31 3.14 7.11; Si -6.35 3.11 -4.71; Al 3.22 -3.62 7.09; Si 2.95 -2.32 -7.87; N 5.80 -1.16 6.53; Si -0.81 4.17 -7.78; N -3.73 4.89 6.51; N -1.17 0.84 8.99; N 4.95 -4.15 6.47; Co 6.75 -4.49 -4.23; N 1.03 -1.35 8.99; Al -6.80 4.13 4.64; Co 4.83 -3.39 -7.11; Si 4.84 0.95 -7.83; N -1.98 -2.15 8.86; Si 2.97 4.17 -7.85; N 1.92 1.62 9.05; Si -0.80 -0.15 -9.43; Al 0.56 0.42 9.66; Si 2.96 -0.15 -9.31; N -0.24 3.84 8.99; Al -6.35 2.37 7.15; Si 1.06 3.08 -9.32; Al -2.43 -0.47 9.57; Al 6.27 -2.91 7.09; Al -0.30 -2.58 9.58; N -4.17 0.07 9.01; N 4.10 -0.65 9.05; Si -4.56 4.17 -7.83; N 0.19 -4.33 9.00; Co -6.41 3.11 -7.00; Al -1.57 2.61 9.55; Si 1.04 -3.41 -9.44; N -3.31 3.14 9.00; Si -2.72 3.12 -9.28; Al 2.73 -1.90 9.64; N 3.26 -3.62 8.99; N -6.76 4.13 6.53; Al 1.51 3.42 9.64; Co 1.13 0.90 -10.25; Si 6.74 -4.48 -6.46; Si -4.58 -0.10 -9.31; Si -2.69 -3.37 -9.45; Al 3.66 1.11 9.77; Co -2.70 0.97 -10.20; Si 6.72 -2.29 -7.88; Al -3.20 -3.38 9.58; Al -4.54 1.82 9.65; Si -0.80 2.04 -10.65; Co 2.96 -2.31 -10.23; Si 1.10 -1.23 -10.77; Co -0.82 4.19 -10.04; Co -0.82 -2.31 -10.64; Si 4.83 -3.38 -9.35; Si -2.72 -1.18 -10.76; Si 2.97 2.03 -10.68; N -6.31 2.37 9.07; Co 4.82 0.94 -10.22; Al 5.82 -1.23 9.67; Al -3.70 4.90 9.56; N 6.32 -2.94 8.98; Co 2.93 4.18 -10.19; Al 4.99 -4.16 9.56; Si -0.83 -4.53 -10.75; Si -6.49 3.09 -9.28; Si 4.81 -1.20 -10.69; Si -4.59 2.01 -10.67; Si 2.93 -4.52 -10.64; Co -4.65 4.15 -10.18; Al -8.50 4.62 7.10; Co 6.70 -2.23 -10.25; Al -6.68 4.15 9.66; N -8.44 4.62 9.00; Si 6.67 -4.48 -10.65"}, "notes_on_the_results": {"doubts": ["In a form that counts in the perfect crystal, the pushed Co atom lies 4.7 Å from the guest. So they're nearly two separate defects, which in our tests of CoSi2 gained nothing by parting further.", "A form that counts at the interface moves three or more of the host's atoms by over 0.6 Å in this narrow cell, so its energy may depend on the coverage. "]}, "run_times": ["relaxations with the learned potential PET-MAD, which propose the guest's sites, 4 runs (96 to 212 atoms): 114 to 827 s each on 16 vCPUs (AMD EPYC, Intel Xeon).", "r²SCAN relaxation in our DFT code, 23 runs (96 to 213 atoms): 70 to 869 s each on 8 vCPUs (AMD EPYC, Intel Xeon).", "r²SCAN single point, with a search for lower electronic states, in our DFT code, 3 runs (96 to 97 atoms): 429 to 477 s each on 8 vCPUs (AMD EPYC).", "PBEsol stresses of the perfect crystal, for its lattice, in our DFT code (3 atoms): 6 s on 16 vCPUs (AMD EPYC).", "PBEsol single point, with a search for lower electronic states, in our DFT code, 2 runs (96 to 97 atoms): 275 to 281 s each on 8 vCPUs (AMD EPYC).", "RPBE stresses of the perfect crystal, for its lattice, in our DFT code (3 atoms): 6 s on 16 vCPUs (AMD EPYC).", "RPBE single point, with a search for lower electronic states, in our DFT code, 2 runs (96 to 97 atoms): 225 to 264 s each on 8 vCPUs (AMD EPYC).", "r²SCAN single point, with a search for lower electronic states, in our DFT code, 4 runs (212 to 213 atoms): 1,184 to 3,557 s each on 16 vCPUs (AMD EPYC, Intel Xeon).", "r²SCAN single point, with a search for lower electronic states, in our DFT code, in which at least one calculation stopped for want of memory, 3 runs (213 atoms): 1,195 to 1,412 s each on 16 vCPUs (AMD EPYC, Intel Xeon).", "r²SCAN single point, with a search for lower electronic states, in our DFT code, 6 runs (213 atoms): 78 to 175 s each on one H100.", "PBEsol single point, with a search for lower electronic states, in our DFT code, 4 runs (213 atoms): 34 to 92 s each on one H100.", "PBEsol single point, with a search for lower electronic states, in our DFT code (212 atoms): 445 s on 16 vCPUs (AMD EPYC).", "RPBE single point, with a search for lower electronic states, in our DFT code, 4 runs (213 atoms): 26 to 87 s each on one H100.", "RPBE single point, with a search for lower electronic states, in our DFT code, 2 runs (212 atoms): 35 to 84 s each on one H200.", "r²SCAN relaxation in our DFT code, 5 runs (212 to 213 atoms): 904 to 1,802 s each on 16 vCPUs (AMD EPYC, Intel Xeon).", "r²SCAN relaxation in our DFT code, 7 runs (212 to 213 atoms): 39 to 97 s each on one H100.", "r²SCAN single point, with a search for lower electronic states, in our DFT code (212 atoms): 40 s on one H200.", "PBEsol single point, with a search for lower electronic states, in our DFT code (212 atoms): 91 s on one H200."]}